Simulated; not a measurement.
{"film": "amorphous In–Ga oxide (In:Ga = 3:1)", "defect": "one N in place of an O", "series": "N atoms in place of O in amorphous In–Ga oxide (In:Ga = 3:1), from site to site", "method": "Plane-wave PAW DFT in our DFT code, at the one k-point (¼, ¼, ¼) and at the film's own fixed lattice. r²SCAN found the structures, with the middle of a smooth cutoff at 330 eV in the searches and then at 540 eV. HSE06, DD-PBE0 and HISS are single points at those structures, at 510 eV. DD-PBE0 has 1/ε∞ = 0.255 of exact exchange, by the film's calculated ε∞, and HISS is a double range-separated hybrid. An even number of electrons was relaxed without spin, and then tested for a lower magnetic state in r²SCAN, but not in the hybrids. \"HSE06, relaxed\" is no single point, but has each structure converged again in HSE06. At each charge DFT relaxed starting structures about the site. Where a first round of those gave a form of the wanted sort, with an even number of electrons, a learned potential proposed more. The lowest form of that sort was taken, which needn't be the lowest in the cell. Where hops were searched, it then settled, step by step, into any lower minimum that it reaches with its charge kept, either over less than 0.2 eV or, if that minimum is no hop away, by a way no higher than its lowest hop. The film wasn't annealed about it. At −1 it's the ion N³⁻ at the chosen O's site, or within 2.5 Å of it. At 0 that N has one hole, and at +1 it's bonded to a neighbouring O, wherever the two then lie. A lone N with two holes, or one that is bonded to several O, wasn't searched. A single hole counts as trapped if two atoms have at least 0.45 of its spin in r²SCAN, by Hirshfeld's moments. r²SCAN tends to spread a hole, and to distort the film too little about it. It may find none where a hybrid would, and the hybrids' single points may bind one too weakly. That, or a missed form, would make the correlation energy U too low. A formation energy has the Fermi level at the same method's conduction edge, counts N from ½N₂ and O from ½O₂ at rest, and has Kumagai and Oba's correction for a charge's images. A level (q/q′) is the Fermi level at which those charges' lowest forms tie. Unless they say otherwise, levels are counted from the same method's conduction edge in the perfect cell, with its atoms at rest, so a positive one is in the band. The valence edge is that cell's highest filled level, and a level under it means that the holes would rather be in the band. Two charges' forms may lie at different places, and what is calculated from both then includes the energy of that move. The edges are from a 2×2×2 mesh through Γ. Electrons that spread over more than a quarter of the atoms are the band's, and give no value. Atoms' charges and spins, lengths and harmonic wavenumbers are r²SCAN's, the last with all but the defect's own atoms held. A free energy adds the ideal gases, those atoms' modes and an O₂'s spin states, less the chosen O's three modes for each O of the film that those atoms include or replace, and no other change in the film's vibrations or edges. To see whether the glass itself had relaxed, each of r²SCAN's forms was undone and relaxed, which can miss a gain. A form one hop away wasn't, and may include one. It's the end of a hop that was recorded, and others may end lower. In, Ga and Zn count as bonded to O, F or N within 2.65, 2.35 and 2.5 Å, and to Cl within 0.35 more. Two anions are bonded within 2.1 Å, or 2.3 with Cl. A metal's count of O leaves out an added O₂. Its bond to O is broken or made if it passes that length by 0.15 Å on both sides. Coordinates are in Å from the middle of the defect's anions, or from the O that has most of a lone hole, as are a form's distances to the chosen site and to other forms. The film's change leaves out any atom that is added or taken out, with its bonds.", "film's_making": "The film is modelled by 8 cubic, periodic and stoichiometric cells of 180 atoms, with no surface and no hydrogen of their own. A learned potential cooled each from a melt, at 10 K/ps from 1,900 to 700 K, at no pressure. r²SCAN relaxed the cells to zero pressure, though a cube keeps a shear stress of about 1 GPa, and aged them: it put a vacancy (neutral, and +2) or a proton at each O, or a hydride beside each metal atom, relaxed, undid that and relaxed again, and kept any form that was over 0.04 eV lower with no O–O or metal–metal bond. A wider search can still find lower ones. A sputtered or ALD film isn't made so, and its structure may differ.", "known_errors": "At 30 sites of ten such defects in three compositions, r²SCAN's search was repeated with up to twice the starts and other random shakes. Of their 55 forms, 51 kept their energy within 0.05 eV. The other four differed by 0.3 to 0.5 eV (20 to 35% of r²SCAN's mean gap), two each way, so a search can miss a lower form. In cells four times as large, relaxed again in r²SCAN at the lower cutoff and with no new search, 55 formation energies moved by 0.13 eV, and 39 levels by 0.12 (root mean squares; both about 9% of that gap). Those of charged added O, of two holes and of two trapped electrons moved by up to 0.5. At the same structures, 16 r²SCAN levels differed in VASP by 0.04 eV, and 47 formation energies by 0.08 (root mean squares; 3 and 6% of that gap). From each method's conduction edge, 27 two-electron levels of added O, and of N, F or Cl in an O's place, lay on average 0.60 eV higher in r²SCAN than in the RPA with G₀W₀'s edge, and 0.42 higher in HSE06 (20 and 14% of G₀W₀'s gap). DD-PBE0's and HISS's differed from the RPA's by 2 and 4% of it (root mean squares).", "lab_check": "No energy or level of this defect in an amorphous film was compared with a measurement, so those and their trends with composition are unchecked. In crystals, the enthalpies of making Zn₃N₂, GaN and InN from their metals' oxides and N₂, with O₂ given off, were compared with measured ones, at 298 K and with r²SCAN's harmonic modes. HSE06's were 8% too low (0.39 eV for each N; a root mean square), which misses our bar of 0.2 eV, DD-PBE0's 8%, r²SCAN's 6% and HISS's 3%. HSE06's changes between metals were off by 22% of the measured changes, within our bar of 50%. In crystalline ZnO, the (0/−1) level's depth under the conduction edge was compared with a measured optical threshold. HSE06's was 45% too shallow (0.95 eV), which misses our bar of 0.3 eV, r²SCAN's 72%, DD-PBE0's 30% and HISS's 27%, though a threshold can overstate a level's depth. There HSE06 puts most of the neutral form's hole on N, as is observed. The level's change between oxides is unchecked. HSE06's gap of amorphous InGaZnO₄ is 21% under measured ones, and DD-PBE0's and HISS's are 8 to 9% over.", "cell": {"atoms": "In54 Ga18 O108", "side_Å": 13.26, "film's_density_g/cm³": 6.51}, "site": "cell 7, site 149 (In2Ga2), an O that was chosen at random, apart from its cell's others", "that_O_in_the_perfect_film": {"its_metals_(and_how_many_O_each_has)": "Ga at 1.84 Å (4 O), Ga at 1.98 Å (5 O), In at 2.24 Å (6 O), In at 2.43 Å (6 O)", "Bader_charge_e": -1.31, "electron's_potential_energy_over_the_mean_at_O_eV": -0.29, "atoms_within_3.5_Å_of_it_xyz": "O 0.00 0.00 0.00; Ga -0.95 -1.56 0.16; Ga 1.82 -0.09 -0.77; In -0.03 1.61 1.55; In -1.02 1.34 -1.76; O 1.04 0.73 -2.24; O -0.52 2.65 -0.20; O 2.34 -0.93 1.00; O -2.17 0.75 1.76; O -0.13 -2.77 -0.92; O 0.29 0.14 3.07; O -2.78 -1.54 -0.15; O -1.19 -2.36 1.81; O -1.95 -0.28 -2.68; O 2.03 2.29 1.49; O 2.48 -1.79 -1.53; Ga 1.92 -0.79 2.80"}, "cell's_gap_eV": {"r²SCAN": 1.27, "HSE06": 2.28, "DD-PBE0": 3.02, "HISS": 3.25, "HSE06, relaxed": 2.34}, "calculated_static_permittivity_in_the_correction": 15.0, "charges": [{"charge": "+1", "starting_structures": "33", "it_is": "N bonded to an O", "bonds": ["O–N at 1.524 Å"], "its_anions": [{"atom": "O", "its_metals_(and_how_many_O_each_has)": "Ga at 1.89 Å (4 O)", "Bader_charge_e": -0.9}, {"atom": "N", "its_metals_(and_how_many_O_each_has)": "Ga at 1.92 Å (3 O), Ga at 2.00 Å (3 O), In at 2.29 Å (5 O)", "Bader_charge_e": -0.91}], "from_the_chosen_site_Å": 1.67, "film's_change": {"furthest_move": "O by 0.60 Å", "move_over_0.5_Å": "1 O", "bonds_broken": "1 Ga–O"}, "atoms_within_3.5_Å_xyz": "O 0.53 -0.41 0.36; N -0.53 0.41 -0.36; Ga 0.56 0.76 -1.91; Ga 0.52 -0.09 2.22; Ga -2.08 -0.83 -0.57; In -1.22 2.28 0.77; O -1.05 0.88 2.44; O 1.21 -1.02 -2.37; O -1.41 -2.06 -1.74; In 0.47 -2.81 -1.16; O -2.45 -1.66 1.05; In 2.88 -0.82 -1.00; O 0.79 3.04 0.71; O 2.34 1.32 -1.83", "its_own_atoms'_wavenumbers_cm⁻¹": [785, 646, 557, 489, 296, 229], "formation_energy_eV": {"r²SCAN": 4.62, "HSE06": 4.66, "DD-PBE0": 4.99, "HISS": 5.27, "HSE06, relaxed": 4.67}, "of_which_the_images'_correction_in_r²SCAN_eV": 0.09, "to_add_for_a_free_energy_eV": {"against": "1 bar of N₂ and 0.2 bar of O₂"}}, {"charge": "0", "starting_structures": "7, of which 1 shared their charge with a band, or had no bond to hold it", "its_anions": [{"atom": "N", "its_metals_(and_how_many_O_each_has)": "Ga at 1.89 Å (3 O), Ga at 1.91 Å (3 O), In at 2.19 Å (5 O)", "Bader_charge_e": -1.19, "spin": 0.7}], "atoms_with_at_least_0.1_of_the_hole's_spin": [{"atom": "N", "its_metals_(and_how_many_O_each_has)": "Ga at 1.89 Å (3 O), Ga at 1.91 Å (3 O), In at 2.19 Å (5 O)", "Bader_charge_e": -1.19, "spin": 0.7, "is_the_defect's_own_atom": true}, {"atom": "O", "its_metals_(and_how_many_O_each_has)": "Ga at 1.83 Å (4 O), In at 2.15 Å (6 O)", "Bader_charge_e": -1.26, "spin": 0.12, "from_the_first_Å": 2.5, "is_the_defect's_own_atom": false}], "from_the_chosen_site_Å": 0.31, "film's_change": {"furthest_move": "O by 0.24 Å"}, "atoms_within_3.5_Å_xyz": "N 0.00 0.00 0.00; Ga -1.18 -1.48 -0.01; Ga 1.54 0.03 -1.12; In -0.25 1.67 1.39; O 2.06 -1.08 0.94; O 0.65 0.80 -2.55; O -0.84 2.63 -0.41; In -1.40 1.50 -2.06; O -0.42 -2.72 -1.10; O 0.03 0.19 2.98; O -2.44 0.80 1.59; O -1.48 -2.32 1.64; Ga 1.65 -0.76 2.69; O 1.78 2.39 1.34; O 2.21 -1.70 -1.72; O -3.01 -1.45 -0.32", "formation_energy_eV": {"r²SCAN": 4.59, "HSE06": 4.65, "DD-PBE0": 4.66, "HISS": 4.73, "HSE06, relaxed": 4.65}}, {"charge": "−1", "starting_structures": "25", "it_is": "a nitride ion", "its_anions": [{"atom": "N", "its_metals_(and_how_many_O_each_has)": "Ga at 1.85 Å (3 O), Ga at 1.91 Å (4 O), In at 2.16 Å (5 O), In at 2.25 Å (5 O)", "Bader_charge_e": -1.56}], "from_the_chosen_site_Å": 0.15, "film's_change": {"furthest_move": "O by 0.24 Å"}, "atoms_within_3.5_Å_xyz": "N 0.00 0.00 0.00; Ga -0.94 -1.58 0.24; Ga 1.71 -0.16 -0.84; In -0.03 1.49 1.56; In -0.98 1.21 -1.63; O 1.08 0.68 -2.37; O -0.49 2.69 -0.15; O 2.28 -1.24 1.17; O -0.18 -2.87 -0.82; O -2.23 0.67 1.89; O 0.28 0.04 3.20; O -2.79 -1.63 -0.05; O -2.02 -0.35 -2.61; O -1.23 -2.44 1.89; O 2.03 2.23 1.60; O 2.45 -1.88 -1.47", "its_own_atoms'_wavenumbers_cm⁻¹": [727, 617, 461], "highest_filled_Kohn–Sham_level,_where_it's_over_the_valence_edge_and_lies_at_the_defect,_from_the_conduction_edge_eV": {"r²SCAN": -0.7, "HSE06": -1.52, "DD-PBE0": -2.25, "HISS": -2.31, "HSE06, relaxed": -1.58}, "formation_energy_eV": {"r²SCAN": 4.3, "HSE06": 4.11, "DD-PBE0": 3.8, "HISS": 3.89, "HSE06, relaxed": 4.06}, "of_which_the_images'_correction_in_r²SCAN_eV": 0.11, "to_add_for_a_free_energy_eV": {"against": "1 bar of N₂ and 0.2 bar of O₂", "100 °C": -0.04}}], "between_the_charges'_forms_in_r²SCAN_Å": {"+1 and 0": 1.4, "+1 and −1": 1.8, "0 and −1": 0.4}, "levels_from_the_conduction_edge_eV": {"(+1/−1)": {"r²SCAN": -0.16, "HSE06": -0.28, "DD-PBE0": -0.6, "HISS": -0.69, "HSE06, relaxed": -0.31}, "(+1/0)": {"r²SCAN": -0.04, "HSE06": 0.0, "DD-PBE0": -0.33, "HISS": -0.53, "HSE06, relaxed": -0.03}, "(0/−1)": {"r²SCAN": -0.29, "HSE06": -0.55, "DD-PBE0": -0.86, "HISS": -0.84, "HSE06, relaxed": -0.59}}, "those_levels_over_the_valence_edge_eV": {"(+1/−1)": {"r²SCAN": 1.11, "HSE06": 2.0, "DD-PBE0": 2.42, "HISS": 2.56, "HSE06, relaxed": 2.03}, "(+1/0)": {"r²SCAN": 1.23, "HSE06": 2.27, "DD-PBE0": 2.68, "HISS": 2.72, "HSE06, relaxed": 2.31}, "(0/−1)": {"r²SCAN": 0.98, "HSE06": 1.73, "DD-PBE0": 2.15, "HISS": 2.41, "HSE06, relaxed": 1.75}}, "correlation_energy_U,_the_second_electron's_level_less_the_first's_eV": {"r²SCAN": -0.25, "HSE06": -0.55, "DD-PBE0": -0.53, "HISS": -0.31, "HSE06, relaxed": -0.56}, "stablest_of_these_charges_at_the_conduction_edge,_before_any_hop": {"r²SCAN": "−1", "HSE06": "−1", "DD-PBE0": "−1", "HISS": "−1", "HSE06, relaxed": "−1"}, "those_methods_agree_on_it": true, "formation_energy_of_this_site's_bare_vacancy,_before_any_settling_elsewhere,_by_charge_eV": {"+2": {"r²SCAN": 2.55, "HSE06": 2.76, "DD-PBE0": 3.44, "HISS": 4.09, "HSE06, relaxed": 2.79}, "0": {"r²SCAN": 3.79, "HSE06": 3.77, "DD-PBE0": 3.84, "HISS": 4.52}}, "energy_of_filling_it_from_½N₂,_with_electrons_at_the_conduction_edge_eV": {"from charge 0 to −1": {"r²SCAN": 0.51, "HSE06": 0.34, "DD-PBE0": -0.05, "HISS": -0.62}, "from charge +2 to −1": {"r²SCAN": 1.75, "HSE06": 1.35, "DD-PBE0": 0.36, "HISS": -0.19, "HSE06, relaxed": 1.27}}, "note_on_the_runs": "A run of rough relaxations has up to four, with the time of all and the steps of the longest.", "run_times": ["rough r²SCAN relaxations of a search, in our DFT code, 26 runs (180 atoms): 75 to 2,718 s each on 4 vCPUs (AMD EPYC, Intel Xeon).", "relaxations with a learned potential, and not DFT, 2 runs (180 atoms): 6 to 7 s each on one shared H100.", "r²SCAN relaxation and single point, in our DFT code, 3 runs (180 atoms): 232 to 425 s each on 8 vCPUs (AMD EPYC, Intel Xeon).", "single points in HSE06, DD-PBE0, HISS, with the search for lower states, in our DFT code, 3 runs (180 atoms): 52 to 111 s each on one H100.", "HSE06 relaxation and single point, in our DFT code, 3 runs (180 atoms): 29 to 47 s each on one H100.", "r²SCAN force constants by finite differences, in our DFT code, 3 runs (180 atoms): 189 to 431 s each on 8 vCPUs (AMD EPYC).", "the molecule N₂ in each method, with its modes, in our DFT code (2 atoms): 208 s on 8 vCPUs (AMD EPYC 9755).", "the molecule O₂ in each method, in our DFT code (2 atoms): 43 s on one H200.", "rough r²SCAN relaxations of a search, in our DFT code (180 atoms): 9 s on one H200.", "r²SCAN relaxation and single point, in our DFT code (180 atoms): 24 s on one H200.", "single points in HSE06, DD-PBE0, HISS, with the search for lower states, in our DFT code (180 atoms): 54 s on one H200.", "HSE06 relaxation and single point, in our DFT code (180 atoms): 24 s on one H200.", "single points in r²SCAN, HSE06, DD-PBE0, HISS, with the search for lower states, in our DFT code (180 atoms): 154 s on one H200.", "single points in HSE06, with the search for lower states, in our DFT code (180 atoms): 47 s on one H200."]}